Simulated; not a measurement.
{"formula": "MgMn4Cr2O12", "space_group": "C2", "property": "band gap", "method": {"name": "HSE06, without phonons or spin–orbit coupling", "program": "dft", "known_error": "In our tests on 44 magnetic insulators of 3d metals, HSE06 missed the measured gap, mostly an edge of absorption, by 0.7 eV on average, and was usually too wide."}, "notes": ["The least direct gap is taken within one spin.", "HSE06's band edges were sought on its k-mesh, at points where the ground state's bands lie at or near their edges, and where its own levels pointed to a narrower gap. So a place that symmetry doesn't fix is usually taken from those bands, and is only rough.", "Excitations within a partly filled d shell can absorb light far below this gap.", "Coordinates of k are in the reciprocal axes of the conventional cell.", "The remaining notes are on the crystal's structure and ground state.", "r²SCAN+U+rVV10 can choose the wrong magnetic order, or give one to a crystal that really has none."], "caution": "The crystal's structure or ground state is in some doubt; see the notes after the results.", "values": {"band_gap_eV": 2.75, "gap_type": "indirect", "valence_top_at": "near k = (0, 0.29, 0)", "conduction_bottom_at": "near k = (0, 0.6, 0)", "least_direct_gap_eV": 2.9, "least_direct_gap_at": "near k = (0, 0.51, 0)", "sizes_of_the_largest_moments_within_atomic_spheres_μB": {"Mn": 2.69, "Cr": 2.4}}, "structure": {"cell": {"a": 8.642, "b": 4.972, "c": 9.574, "beta": 99.12}, "sites": [["Mg", "2a", 0, 0.0813, 0], ["Mn", "4c", 0.0427, 0.4175, 0.2643], ["Mn", "4c", 0.1248, 0.9147, 0.7358], ["Cr", "4c", 0.2106, 0.9147, 0.2669], ["O", "4c", 0.0192, 0.7597, 0.154], ["O", "4c", 0.1014, 0.5878, 0.6378], ["O", "4c", 0.1337, 0.2393, 0.8465], ["O", "4c", 0.0541, 0.0881, 0.3633], ["O", "4c", 0.2265, 0.5704, 0.3627], ["O", "4c", 0.3174, 0.7499, 0.8461]], "relaxed_in": "r²SCAN+U+rVV10 (U = 1.7 eV on Mn and 1 eV on Cr)", "starting_structure": "a calculated one from the Materials Project"}, "ground_state": {"method": "r²SCAN+U+rVV10", "program": "dft", "energy_above_hull_meV_per_atom": 90, "band_gap_eV": 1.45, "magnetic_order": "ferromagnetic", "kind_of_order_is_decided_in_this_method": false}, "notes_on_the_results": {"notes": ["Both edges belong to the majority spin.", "The remaining notes are on the crystal's structure and ground state.", "The crystal's relaxation moved far from the starting structure.", "The magnetic order is undecided, since the lowest states are too close to rank with confidence.", "The gap depends on the order: in r²SCAN+U+rVV10 and on the same k-points, another state, with opposed spins and no net moment, has a gap that is 0.08 eV wider."]}, "run_times": {"this_property": ["HSE06 single point with band energies (19 atoms, 50 k-points, bands at 11 k-points, spin-polarised): 1.9 min on 16 vCPUs (AMD EPYC)."]}}